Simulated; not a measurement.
{"formula": "CsMnBi", "space_group": "P4/nmm", "property": "electronic permittivity and Born charges", "method": {"name": "HSE06 perturbation theory, with the ions held, on the structure from r²SCAN+rVV10, in its magnetic order", "program": "dft", "known_error": "In our tests of HSE06 on 15 magnetic insulators, beside four in which it gave no value or didn't finish, the electronic permittivity was typically 6% from the measured one, and no crystal's mean error was much over 10%, except in two compounds of Eu, whose values were 20 and 51% too high."}, "notes": ["The indices and the reflectance, at normal incidence, hold well below the gap and above the vibrations, and the polarisability is by Clausius and Mossotti's relation. A single permittivity is a mean over directions, and the single index and the reflectance follow from the mean electronic permittivity. The principal indices are listed lowest first, and the birefringence is their spread.", "Tensors have x along a and y in the plane of a and b, and a Born tensor is that of the atom at its site's listed position, with a row for each direction of the field.", "The structure's stability wasn't tested in HSE06.", "The remaining notes are on the crystal's structure and ground state.", "The ground state's two gaps alone don't show whether spin–orbit coupling has inverted the bands.", "Without spin–orbit coupling, the gap in r²SCAN+rVV10 of a compound of Pb, Bi or Po can be far wider than the real one, as it is in PbTe and Bi₂Te₃.", "With spin–orbit coupling a gap in r²SCAN+rVV10 is usually too narrow, unless the bands are inverted, so it needn't be nearer the real one than the gap without.", "r²SCAN+rVV10 can choose the wrong magnetic order, or give one to a crystal that really has none."], "caution": "Some of these results are doubtful; see the notes after them.", "values": {"electronic_permittivity": 8.2, "refractive_index": 2.86, "principal_refractive_indices": [2.478, 3.039, 3.039], "birefringence": 0.561, "reflectance_below_the_gap": 0.233, "electronic_polarisability_Å3_per_formula_unit": 17.8, "electronic_permittivity_tensor": [[9.24, 0, 0], [0, 9.24, 0], [0, 0, 6.14]], "born_charges_e": [{"site": "Cs", "mean": 1.16, "tensor": [[1.07, 0, 0], [0, 1.07, 0], [0, 0, 1.33]]}, {"site": "Mn", "mean": 1.34, "tensor": [[1.85, 0, 0], [0, 1.85, 0], [0, 0, 0.32]]}, {"site": "Bi", "mean": -2.5, "tensor": [[-2.92, 0, 0], [0, -2.92, 0], [0, 0, -1.65]]}]}, "structure": {"origin_choice": 2, "cell": {"a": 4.841, "c": 9}, "sites": [["Cs", "2c", 0.25, 0.25, 0.3549], ["Mn", "2a", 0.75, 0.25, 0], ["Bi", "2c", 0.25, 0.25, 0.825]], "relaxed_in": "r²SCAN+rVV10", "starting_structure": "a calculated one from the Materials Project"}, "ground_state": {"method": "r²SCAN+rVV10", "program": "dft", "energy_above_hull_meV_per_atom": 0, "magnetic_order": "antiferromagnetic"}, "notes_on_the_results": {"notes": ["Those differ slightly, which adds to the error of any difference between the runs, and can by itself fail a check.", "The field's first k-mesh was too coarse, so HSE06's response is from a finer one.", "Where the gap without exact exchange is narrow or closed, as it is here, HSE06's electronic permittivity can be far off.", "Spin–orbit coupling may invert the bands, and these values, which leave it out, could then be far off."]}, "run_times": {"this_property": ["HSE06 single point (12 atoms, 32 k-points, spin-polarised): 37 s on 16 vCPUs (AMD EPYC).", "HSE06 DFPT permittivity and Born charges with their ground state (12 atoms, 32 k-points, spin-polarised): 14 min on 32 vCPUs (AMD EPYC).", "PBEsol+U single point, 2 runs (12 atoms, spin-polarised): 8 s (32 k-points) and 12 s (128 k-points) on 4 vCPUs (AMD EPYC).", "PBEsol+U single point with band energies (12 atoms, 128 k-points, bands at 40 k-points, spin-polarised): 8 s on 16 vCPUs (AMD EPYC).", "PBEsol+U single point with band energies (12 atoms, 128 k-points, bands at 3 k-points, spin-polarised): 11 s on 4 vCPUs (AMD EPYC).", "HSE06 DFPT permittivity and Born charges with their ground state (12 atoms, 98 k-points, further k-points of its own for the field's response, spin-polarised): 33 min on 32 vCPUs (AMD EPYC).", "Together these used 26 vCPU-hours."]}}